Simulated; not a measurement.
{"formula": "C13H10Br2FNO", "space_group": "P-1", "property": "band gap", "method": {"name": "HSE06, without phonons or spin–orbit coupling, but for the values that name the coupling", "program": "dft", "known_error": ""}, "notes": ["Coordinates of k are in the reciprocal axes of the conventional cell."], "structure": {"cell": {"a": 7.81, "b": 8.186, "c": 11.647, "alpha": 84.84, "beta": 84.41, "gamma": 62.5}, "sites": [["C", "2i", 0.0131, 0.2121, 0.1118], ["C", "2i", 0.0654, 0.8642, 0.1908], ["C", "2i", 0.1008, 0.3549, 0.3671], ["C", "2i", 0.12, 0.9955, 0.8238], ["C", "2i", 0.1067, 0.1967, 0.4245], ["C", "2i", 0.1021, 0.6753, 0.2323], ["C", "2i", 0.1464, 0.8202, 0.8623], ["C", "2i", 0.1951, 0.0685, 0.1263], ["C", "2i", 0.2111, 0.4348, 0.4016], ["C", "2i", 0.2114, 0.602, 0.3421], ["C", "2i", 0.223, 0.1215, 0.5169], ["C", "2i", 0.3247, 0.3557, 0.4965], ["C", "2i", 0.3313, 0.1983, 0.5551], ["H", "2i", -0.0032, 0.3465, 0.0804], ["H", "2i", 0.0343, 0.3322, 0.762], ["H", "2i", 0.0074, 0.4156, 0.296], ["H", "2i", 0.0214, 0.1334, 0.4003], ["H", "2i", 0.2406, 0.027, 0.8062], ["H", "2i", 0.2904, 0.7082, 0.8728], ["H", "2i", 0.3281, 0.079, 0.1065], ["H", "2i", 0.3583, 0.8001, 0.1731], ["H", "2i", 0.4096, 0.417, 0.524], ["H", "2i", 0.4184, 0.1366, 0.6288], ["O", "2i", 0.2953, 0.6803, 0.3764], ["N", "2i", 0.2156, 0.9022, 0.1658], ["Br", "2i", 0.2591, 0.501, 0.1094], ["Br", "2i", 0.3315, 0.3053, 0.8641], ["F", "2i", 0.2304, 0.9673, 0.5724]], "relaxed_in": "r²SCAN+rVV10", "starting_structure": "a measured one from the Crystallography Open Database"}, "values": {"band_gap_eV": 3.24, "gap_type": "indirect", "valence_top_at": "zone-boundary point k = (0.5, 0.5, 0.5)", "conduction_bottom_at": "zone-boundary point k = (0.5, 0, 0)", "least_direct_gap_eV": 3.28, "least_direct_gap_at": "zone-boundary point k = (0.5, 0, 0)", "band_gap_with_spin_orbit_eV": 3.18}, "ground_state": {"method": "r²SCAN+rVV10", "program": "dft", "energy_above_hull_meV_per_atom": 250, "band_gap_eV": 2.43, "magnetic_order": "none"}, "notes_on_the_results": {"notes": ["The gap with spin–orbit coupling is HSE06's, less the 0.06 eV that the coupling takes from the gap in r²SCAN on this structure."]}, "run_times": {"this_property": ["HSE06 single point with band energies (56 atoms, 18 k-points, bands at 6 k-points): 44 s on 32 vCPUs (Intel Xeon).", "r²SCAN single point, 2 runs (56 atoms): 13 s (18 k-points) and 42 s (75 k-points) on 16 vCPUs (Intel Xeon).", "r²SCAN single point with band energies, 2 runs (56 atoms, 18 k-points): 21 s (bands at 37 k-points) and 37 s (bands at 66 k-points) on 16 vCPUs (Intel Xeon).", "r²SCAN+SOC single point with band energies (56 atoms, 18 k-points, with a search for the band edges over many further k-points): 42 s on 16 vCPUs (Intel Xeon).", "Together these used 65 vCPU-minutes.", "Of these, the runs added for a study of the band edges with spin–orbit coupling (methods run: r²SCAN, r²SCAN+SOC) used 41 vCPU-minutes.", "A calculation may also rest on runs that weren't added for it."]}}